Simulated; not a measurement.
{"formula": "AlN", "space_group": "P6_3mc", "property": "point defect", "of": {"defect": "As on N's site"}, "method": {"name": "HSE06 supercell at one k-point, with the atoms relaxed from where r²SCAN left them after a search in PBEsol, and corrected for its size, with r²SCAN's changes of energy in a larger supercell of 156 atoms", "program": "VASP 6.6.1, with our DFT code for the band gap and the permittivities, and pydefect 0.10.1 for the correction", "known_error": "This sort of defect wasn't checked systematically, but donors' levels deeper than 0.1 eV were 0.3 eV from measured ones on average, and anion vacancies' 0.5 eV; those tests had no larger supercell and no relaxation in the hybrid. This method failed a later check on impurities of many sorts, though it would have passed without the cases in Ge. It missed 11 of 52 measured levels, and we allowed at most a fifth. With each missed one put at a band edge, it was off by 17% of the gap on average, and a guess of mid-gap by 24%. That leaves out 54 more, which it hadn't settled or hadn't been run for. Of the 33 in hosts other than Ge it missed 2, and was off by 9%, against that guess's 24%."}, "notes": ["Charges from +4 to −2 were calculated, in a supercell of 64 atoms whose images lie 9.6 Å apart. There, at one mean-value k-point, away from Γ, VASP relaxed 34 defect structures with PBEsol, and then, with r²SCAN, the best at each charge that the defect held. A relaxation stops, often at its first step in the second functional, once it is predicted to gain under 4 meV more in the first or 8 meV in the second, and that gain is counted. One that runs out of steps may have up to 50 meV left. The size correction (after Kumagai and Oba) uses a static permittivity of 7.7 to 9.1 by axis.", "Each charge's spin was chosen at a k-point that splits degenerate levels, and in PBEsol unless another came close there, so a higher one may be the true one. An electron that might trap itself beside it wasn't sought. Only the nearest neighbours are listed, so longer bonds may be left out.", "The remaining notes are on the crystal's structure and ground state.", "The gap in r²SCAN is typically 20 to 30% too narrow, by our tests."], "caution": "Some of these results are doubtful; see the notes after them.", "structure": {"cell": {"a": 3.107, "c": 4.979}, "sites": [["Al", "2b", "1/3", "2/3", 0], ["N", "2b", "1/3", "2/3", 0.3816]], "relaxed_in": "r²SCAN", "starting_structure": "a measured one from the Crystallography Open Database"}, "values": {"host_band_gap_eV": 5.6, "stable_charges": [3, 2, 1, 0], "transition_levels": [{"charges": "+3/+2", "above_valence_band_eV": 0.47, "below_conduction_band_eV": 5.13}, {"charges": "+2/+1", "above_valence_band_eV": 0.55, "below_conduction_band_eV": 5.05}, {"charges": "+1/0", "above_valence_band_eV": 1.26, "below_conduction_band_eV": 4.34}], "capture_of_a_carrier": {"charge_before": 1, "captures": "electron", "zero_phonon_line_eV": 4.34, "relaxation_energy_eV": 0.75, "mean_phonon_energy_meV": 77, "huang_rhys_factor": 9.8, "classical_barrier_to_nonradiative_capture_eV": 4.27, "emission_peak_if_radiative_eV": 3.59, "emission_width_at_300_K_eV": 0.6}}, "ground_state": {"method": "r²SCAN", "program": "our DFT code", "energy_above_hull_meV_per_atom": 0, "magnetic_order": "none"}, "notes_on_the_results": {"notes": ["VASP then relaxed the perfect cell and seven of the defect's structures in HSE06, on the same lattice. The perfect cell's atoms hardly moved. The valence-band top is the perfect cell's highest level, moved by r²SCAN's step from its k-point to the true top, and the gap of 5.6 eV is HSE06's by our DFT code.", "With r²SCAN, VASP also relaxed the states that are stable or nearly so in a larger supercell, of 156 atoms whose images lie 12.3 Å apart, and corrected them likewise. That changed their energies by +0.27 eV at +4, −0.19 eV at +3, −0.04 eV at +2, −0.16 eV at +1, −0.07 eV at 0 and +0.01 eV at −1. HSE06 wasn't run in that cell, and its energies at those charges are given the same changes. A still larger cell might move a level by up to as much again, either way.", "As the Fermi level rises through the gap, the defect's charge goes from +3 to +2, then +1, then 0. (+3/+2) lies 0.47 eV above the valence-band top and 5.13 eV below the conduction-band bottom. (+2/+1) lies 0.55 eV above the valence-band top and 5.05 eV below the conduction-band bottom. (+1/0) lies 1.26 eV above the valence-band top and 4.34 eV below the conduction-band bottom. No negative state was found to be stable in the gap (though the crossing (0/−1) lies only 0.14 eV inside the conduction band).", "Counting from the valence-band top, the study from r²SCAN's energies, in the same gap, has (+3/+2) at 0.37 eV; (+2/+1) at 0.77 eV; (+1/0) at 1.45 eV.", "At a charge of 0, it has 4 Al at 2.23 to 2.27 Å, where N had 4 Al at 1.89 Å. At a charge of +1, with one unpaired electron and 47% of the atoms' spin on one As, it has 4 Al at 2.25 to 2.33 Å, where N had 4 Al at 1.89 Å. At a charge of +2, with two unpaired electrons and 48% of the atoms' spin on one As, it has 4 Al at 2.29 to 2.48 Å, where N had 4 Al at 1.89 Å, and one Al atom has moved 0.7 Å away from the defect's site. At a charge of +3, with one unpaired electron and 52% of the atoms' spin on one As, it has 1 N at 1.97 Å and 1 Al at 2.29 Å, where N had 4 Al at 1.89 Å (of which 3 Al are now 2.47 to 2.53 Å away), and lies 0.5 Å off the site, and one Al atom has moved 0.9 Å away from the defect's site.", "At a charge of +4 it can rearrange, but the best such structure that was found misses being stable by 0.36 eV where it comes nearest: it has 2 N at 1.91 to 2.07 Å and 1 Al at 2.27 Å, where N had 4 Al at 1.89 Å (of which 3 Al are now 2.53 to 2.99 Å away), and lies 1.0 Å off the site, and 2 Al atoms have moved 0.8 to 0.9 Å away from the defect's site.", "The defect's own relaxation in HSE06 gained 0.02 eV at +4, 0.02 eV at +3, 0.01 eV at +2, 0.01 eV at +1, 0.01 eV at 0, 0.01 eV at −1 and 0.01 eV at −2.", "At a charge of +1 the defect can capture an electron from the conduction-band bottom, which frees 4.34 eV. The atoms then move, by 1.4 amu^½ Å in mass-weighted distance, and give 0.75 eV to phonons, so the emission peaks at 3.59 eV. Of that relaxation, 0.24 eV is the correction for the cell's size, mostly for the ions' polarisation beyond it. The motion and its forces are only those within the cell. By the forces that set off that motion, the phonons' mean energy is 77 meV, and so the Huang–Rhys factor is 9.8. That makes the band 0.57 eV wide at half its height in the cold, and 0.60 eV at 300 K. The two states' parabolas cross 4.3 eV up, which is the classical barrier to capture without light. Any error in HSE06's gap passes into these energies. Stiff modes rule the phonons' mean energy, so the Huang–Rhys factor is a lower bound. In our one test, HSE06 put the emission of C in GaN 0.6 eV too low.", "In r²SCAN another spin lay about as low at a charge of +3. The hybrid wasn't run with that spin, so such a charge may be more stable than it seems here.", "The charge +2 is stable by only 0.04 eV, which is within this method's error, so it may not be stable at all. HSE06 often makes so wide a gap too narrow, by a few tenths of an eV or, in the widest, by over 2 eV, so levels may lie further from one edge or both than is given, and one just inside the true gap may be missed.", "The functionals r²SCAN, HSE06 and DD-RSH-CAM agree that this defect can turn positive (a donor level), but not on whether it can also turn negative (an acceptor level): in r²SCAN and HSE06 it is stable at a charge of +3, +2, +1 and 0; in DD-RSH-CAM at +4, +3, +1, 0 and −1. A level counts here however deep it is, and needn't dope the crystal. Further charges may be stable in DD-RSH-CAM. Of the levels that can be compared, (+1/0) differs most: r²SCAN, HSE06 and DD-RSH-CAM put it 26%, 22% and 27% of the way up their gaps, and differ by 5% of the gap. These results aren't independent: each hybrid starts from r²SCAN's structures and spins and tries no other charge, and r²SCAN takes HSE06's band edges.", "The remaining notes are on the crystal's structure and ground state.", "Only estimates put some other structures of this formula higher, so one may still be lower. They rest partly on a stored DFT result in our DFT code's r²SCAN, and partly on structures that a learned potential relaxed, and DFT didn't."]}, "run_times": {"this_property": ["Our DFT code, r²SCAN single point (4 atoms, 320 k-points): 4 s on 4 vCPUs (AMD EPYC).", "Our DFT code, HSE06 single point (4 atoms, 144 k-points): 3 s on 16 vCPUs (AMD EPYC).", "Our DFT code, r²SCAN single point with band energies (4 atoms, 600 k-points, bands at 4 k-points): 4 s on 4 vCPUs (AMD EPYC).", "Our DFT code, r²SCAN DFPT Γ-point phonons, permittivity and Born charges with their ground state (4 atoms, 320 k-points, further k-points of its own for the field's response): 8 s on 4 vCPUs (Intel Xeon).", "pydefect, finite-size charge corrections, 50 runs: 1 to 4 s each on 4 vCPUs, summing to 1.8 min.", "Its runs, timed or not, include those on the perfect crystal, and the semilocal search for the defect's structures."]}}